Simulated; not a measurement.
{"material": "amorphous SiO₂/largely crystalline HfO₂ with an oxide layer of Te, at 10.9×10¹⁴ cations/cm²", "family": "thinner and thicker dipole layers between amorphous silica and largely crystalline hafnia", "design": {"dopant": "Te", "codopant": null, "share": 50, "cations": 12}, "added_cations_1e14_per_cm2": {"Te": 10.88}, "method": "Learned potentials made this structure. NEP89 quenched the two films, and PET-MAD relaxed them, and then, with every mass set to 25 u, melted the middle of the stack at 5000 K, held it at 3200 K for 4.5 ps, cooled it to 1400 K in 9 ps and then to 100 K, and relaxed it. r²SCAN at 500 eV (PAW, Γ point, dipole correction) then relaxed it for up to 12 steps, towards 0.12 eV/Å. Atoms tagged 0 stayed where the potentials put them, and those tagged 2 moved as one body. The undoped stacks' and crystalline oxides' values were calculated beforehand in the DFT code, with the same PAW files. A threshold shift is the vacuum step of a blank, which is the same stack with a layer of HfO₂, less this stack's. The blank's layer has as many cations as this one. What HSE06 adds to the blank is taken from a blank with eight. No cell was tested for whether bonds still join the silica to the hafnia.", "check_against_measurements": "At this dose the method failed its check. With La, Al and Y, mean shifts from the blank were 0.37 V off, where predicting no shift gives 0.29, though the three came out in the measured order. From the stack with no layer, which wasn't the check's zero, they were 0.20 V off. The measured values were interpolated or scaled from other doses, and the other elements and quantities are unchecked at this one. No measured shift was compared for Te.", "limits": "There is no silicon channel, gate metal or fixed charge, and the layer was put at the interface by hand. The potentials have no explicit long-range electrostatics. PET-MAD's energies favour large dipoles more than r²SCAN's do, so it probably exaggerates differences between layers. The slab's free faces can set its gap. The melt's height is fixed by an assumed volume for each oxide, which the added thickness mostly repeats.", "note": "This is one small glass. Its step scatters from glass to glass by 0.6 to 1.2 V, depending on the layer, so only the mean of many is a prediction. A state's shares are as the DFT code divides it among the atoms, and another division would give other shares.", "zero_of_the_shifts": "The blank only adds HfO₂ to HfO₂, which should shift nothing, yet its vacuum step lies 0.41 ± 0.05 V from that of the stack with no layer, for an unknown cause. So the zero of these shifts is unsure by about that much, and those from the blank were mostly more negative than the measured ones.", "threshold_shift_of_all_cells_V": {"mean": -0.941, "standard_error": 0.08, "cells": 128, "mean_from_the_stack_with_no_layer": -0.531}, "r2SCAN": {"vacuum_step_hafnia_less_silica_eV": -0.709, "slab_gap_eV": 2.64, "highest_filled_state_shares": {"O": 0.93, "Si": 0.0, "Hf": 0.06, "Te": 0.02}, "lowest_empty_state_shares": {"O": 0.44, "Si": 0.03, "Hf": 0.0, "Te": 0.52}, "threshold_shift_V": -1.146, "largest_force_left_eV_per_angstrom": 0.115, "dopants": {"Te": {"effective_coordination_number": 3.31, "oxygen_bond_angstrom": 1.919, "share_of_its_oxygens_on_Si": 0.42, "share_of_its_oxygens_on_Hf": 0.45}}, "Si_O_Si_bridges": 39, "oxygens_on_one_Si": 19, "O_O_bonds": 0}, "structure_from_the_learned_potentials": {"cell_angstrom": [10.5, 10.5, 32.0], "elements": "O O Si O O Si O Si Si O O O Si O O O O O O O O O O Si O O O O O Si Si O Si Si O O O O Si O O O O Si Si O Si Si Si O O Si Si O Si O O O Si O O O Si O Si O O Si O O O Si O O Hf O O O Hf O Hf O O O O O O Hf O O Hf O O O O O Hf O Hf O Hf O Hf O Hf Hf O Hf Hf Hf O Hf O O Hf O O Hf O Hf O Hf O O O O O O O O Hf Hf O Hf O O O O Hf O Hf O O O O O Te O O O O O O Te O Te O Te Te O Te O Te O Te Te O O O O O O O O Te O O O Te Te", "tags": "101110010000011110111100011001100101111000100010100000101101001000011010121221211211122112111121122211222212222121212122112212211112111222211212111111111111111111111111111111111111", "positions_angstrom": [[6.315, 7.348, 11.034], [4.267, 9.809, 8.869], [1.124, 0.665, 11.377], [4.641, 7.489, 13.22], [0.576, 2.039, 10.76], [1.011, 0.326, 6.822], [6.202, 9.382, 6.949], [9.411, 9.608, 12.207], [4.406, 6.244, 7.291], [1.91, 1.123, 5.721], [3.037, 5.492, 7.682], [6.726, 3.792, 5.261], [10.164, 8.204, 6.709], [1.025, 6.546, 10.22], [8.25, 3.264, 11.745], [3.527, 2.596, 17.153], [8.862, 5.364, 13.299], [7.624, 4.59, 7.68], [2.525, 8.309, 9.822], [0.022, 10.023, 11.086], [7.227, 5.173, 15.309], [2.513, 0.346, 10.6], [8.337, 10.475, 7.94], [10.288, 6.881, 9.251], [7.386, 8.302, 8.988], [1.807, 3.958, 9.409], [8.094, 9.114, 11.463], [5.408, 3.419, 7.543], [9.9, 5.67, 8.245], [2.232, 7.261, 11.076], [8.196, 6.223, 14.516], [10.489, 1.35, 7.528], [3.357, 1.663, 6.248], [1.261, 3.511, 10.842], [8.288, 2.269, 6.608], [0.075, 4.407, 11.486], [7.949, 4.494, 17.626], [2.472, 3.373, 11.904], [7.718, 7.875, 10.484], [9.252, 4.658, 5.758], [2.946, 2.609, 7.528], [0.332, 9.541, 6.096], [3.652, 6.366, 11.033], [2.288, 4.052, 7.857], [7.985, 3.82, 6.289], [8.599, 2.178, 9.244], [7.593, 2.57, 10.453], [4.647, 9.438, 7.328], [2.726, 9.796, 9.353], [0.233, 6.815, 6.074], [1.908, 10.267, 8.046], [6.268, 4.406, 8.532], [8.918, 1.454, 7.846], [4.84, 5.424, 5.925], [3.744, 3.252, 12.881], [10.433, 8.205, 8.324], [1.606, 6.366, 12.67], [6.9, 1.174, 10.91], [7.622, 9.087, 7.603], [9.036, 6.951, 10.33], [4.16, 0.255, 6.475], [5.475, 5.844, 8.5], [9.411, 4.05, 12.532], [4.175, 7.852, 7.081], [10.364, 5.351, 6.713], [8.543, 8.26, 6.55], [1.026, 4.237, 6.856], [8.389, 0.303, 18.103], [10.07, 8.453, 13.166], [4.233, 2.712, 5.331], [9.075, 0.449, 13.074], [5.255, 3.833, 5.946], [5.016, 6.707, 15.907], [6.692, 0.725, 26.678], [6.784, 2.708, 22.602], [6.695, 4.224, 26.688], [1.441, 0.723, 26.679], [5.793, 0.739, 22.971], [2.736, 9.465, 26.31], [1.284, 0.852, 13.04], [9.653, 3.974, 21.51], [9.462, 2.473, 24.919], [8.516, 9.812, 22.037], [5.79, 10.337, 13.358], [8.699, 2.217, 22.292], [9.133, 7.725, 26.731], [6.74, 5.971, 24.727], [6.394, 6.044, 22.394], [5.065, 5.783, 20.776], [6.737, 9.475, 24.721], [1.684, 5.947, 22.526], [1.495, 0.981, 18.323], [5.614, 9.62, 20.828], [5.48, 7.729, 23.107], [6.741, 2.481, 24.725], [5.596, 4.25, 23.119], [9.849, 0.785, 21.458], [1.489, 5.969, 24.727], [2.739, 2.469, 26.312], [6.693, 7.726, 26.68], [6.228, 8.386, 19.219], [7.746, 4.543, 21.843], [7.988, 9.471, 26.305], [4.209, 9.467, 24.919], [0.075, 0.723, 25.205], [7.989, 2.471, 26.309], [2.219, 8.636, 12.174], [7.989, 5.972, 26.312], [2.737, 5.967, 26.314], [0.074, 7.722, 25.206], [3.882, 7.719, 26.737], [4.574, 0.963, 21.091], [3.887, 4.217, 26.739], [0.612, 2.462, 21.178], [5.323, 7.719, 25.209], [0.204, 7.881, 22.999], [4.211, 5.969, 24.926], [0.412, 9.773, 18.658], [1.44, 7.719, 26.682], [0.078, 4.222, 25.209], [0.298, 4.174, 23.129], [1.787, 9.409, 22.595], [9.133, 0.719, 26.73], [9.46, 9.473, 24.913], [2.795, 4.404, 22.963], [3.881, 0.714, 26.732], [1.491, 2.479, 24.726], [7.126, 7.447, 20.806], [3.646, 5.848, 18.229], [3.556, 2.681, 21.244], [6.648, 9.28, 22.552], [5.328, 4.221, 25.213], [0.442, 0.59, 23.111], [2.065, 2.601, 22.609], [3.028, 0.484, 22.393], [4.213, 2.472, 24.925], [1.487, 9.47, 24.723], [9.136, 4.22, 26.733], [5.322, 0.719, 25.207], [4.252, 4.706, 13.307], [3.296, 7.51, 17.106], [1.444, 4.222, 26.687], [2.684, 7.678, 22.402], [9.461, 5.972, 24.923], [1.137, 2.29, 15.7], [4.57, 8.474, 18.227], [5.224, 6.059, 12.053], [3.55, 8.59, 15.323], [2.109, 9.069, 17.789], [4.108, 0.693, 19.146], [0.772, 9.746, 20.76], [1.454, 6.615, 16.483], [6.932, 6.916, 17.836], [5.305, 0.465, 11.719], [9.4, 6.752, 15.539], [3.782, 4.733, 19.854], [7.696, 1.749, 17.756], [9.293, 7.723, 21.589], [2.613, 3.444, 15.766], [6.259, 2.101, 20.773], [5.44, 8.326, 14.763], [8.092, 7.336, 22.993], [7.376, 3.223, 18.945], [9.996, 3.052, 13.714], [6.247, 5.425, 16.944], [10.37, 1.297, 14.321], [10.227, 5.937, 21.332], [7.215, 9.735, 18.241], [4.855, 2.294, 12.177], [10.13, 7.842, 18.283], [9.606, 10.365, 17.147], [2.18, 5.415, 20.537], [9.081, 3.224, 19.653], [6.505, 3.704, 9.955], [10.26, 6.313, 17.233], [9.234, 0.355, 19.517], [7.244, 7.399, 14.005], [3.398, 2.494, 14.306], [3.145, 0.489, 17.586], [1.372, 7.894, 13.708]]}, "structure_after_r2SCAN": {"cell_angstrom": [10.5, 10.5, 32.0], "elements": "O O Si O O Si O Si Si O O O Si O O O O O O O O O O Si O O O O O Si Si O Si Si O O O O Si O O O O Si Si O Si Si Si O O Si Si O Si O O O Si O O O Si O Si O O Si O O O Si O O Hf O O O Hf O Hf O O O O O O Hf O O Hf O O O O O Hf O Hf O Hf O Hf O Hf Hf O Hf Hf Hf O Hf O O Hf O O Hf O Hf O Hf O O O O O O O O Hf Hf O Hf O O O O Hf O Hf O O O O O Te O O O O O O Te O Te O Te Te O Te O Te O Te Te O O O O O O O O Te O O O Te Te", "tags": "101110010000011110111100011001100101111000100010100000101101001000011010121221211211122112111121122211222212222121212122112212211112111222211212111111111111111111111111111111111111", "positions_angstrom": [[6.373, 7.113, 10.995], [4.267, 9.809, 8.869], [1.077, 0.594, 11.363], [4.755, 7.321, 13.106], [0.549, 1.963, 10.713], [1.011, 0.326, 6.822], [6.202, 9.382, 6.949], [9.366, 9.555, 12.189], [4.406, 6.244, 7.291], [1.91, 1.123, 5.721], [3.037, 5.492, 7.682], [6.726, 3.792, 5.261], [10.164, 8.204, 6.709], [1.037, 6.538, 10.185], [8.23, 3.214, 11.729], [3.569, 1.828, 17.014], [8.939, 5.395, 13.103], [7.624, 4.59, 7.68], [2.54, 8.31, 9.865], [-0.016, 9.942, 11.056], [7.404, 4.717, 15.017], [2.49, 0.309, 10.618], [8.337, 10.475, 7.94], [10.288, 6.881, 9.251], [7.386, 8.302, 8.988], [1.842, 3.924, 9.407], [8.024, 9.03, 11.494], [5.408, 3.419, 7.543], [9.9, 5.67, 8.245], [2.212, 7.233, 11.095], [8.24, 5.989, 14.436], [10.489, 1.35, 7.528], [3.357, 1.663, 6.248], [1.266, 3.42, 10.805], [8.288, 2.269, 6.608], [0.078, 4.342, 11.381], [7.743, 3.272, 17.034], [2.438, 3.261, 11.9], [7.704, 7.805, 10.469], [9.252, 4.658, 5.758], [2.946, 2.609, 7.528], [0.332, 9.541, 6.096], [3.606, 6.303, 10.995], [2.288, 4.052, 7.857], [7.985, 3.82, 6.289], [8.599, 2.178, 9.244], [7.567, 2.534, 10.437], [4.647, 9.438, 7.328], [2.726, 9.786, 9.36], [0.233, 6.815, 6.074], [1.908, 10.267, 8.046], [6.268, 4.406, 8.532], [8.918, 1.454, 7.846], [4.84, 5.424, 5.925], [3.735, 3.128, 12.844], [10.433, 8.205, 8.324], [1.542, 6.322, 12.629], [6.879, 1.127, 10.831], [7.622, 9.087, 7.603], [9.054, 6.941, 10.323], [4.16, 0.255, 6.475], [5.475, 5.844, 8.5], [9.427, 4.011, 12.44], [4.175, 7.852, 7.081], [10.364, 5.351, 6.713], [8.543, 8.26, 6.55], [1.026, 4.237, 6.856], [8.41, -0.704, 17.947], [10.048, 8.452, 13.185], [4.233, 2.712, 5.331], [9.025, 0.442, 12.981], [5.255, 3.833, 5.946], [5.124, 6.176, 15.76], [6.768, -0.231, 26.452], [6.849, 1.778, 22.382], [6.772, 3.268, 26.462], [1.517, -0.233, 26.452], [5.862, -0.198, 22.738], [2.813, 8.509, 26.083], [1.198, 0.784, 13.026], [9.701, 3.013, 21.236], [9.539, 1.517, 24.693], [8.582, 8.892, 21.859], [5.891, 10.469, 13.441], [8.754, 1.276, 22.006], [9.21, 6.769, 26.504], [6.817, 5.015, 24.5], [6.475, 5.09, 22.194], [5.114, 4.943, 20.528], [6.813, 8.519, 24.495], [1.749, 4.977, 22.307], [1.538, 0.208, 18.099], [5.744, 8.662, 20.612], [5.57, 6.788, 22.875], [6.818, 1.525, 24.498], [5.635, 3.305, 22.879], [9.905, -0.188, 21.274], [1.565, 5.013, 24.5], [2.815, 1.513, 26.086], [6.769, 6.77, 26.453], [6.293, 7.338, 19.099], [7.819, 3.59, 21.694], [8.065, 8.515, 26.078], [4.285, 8.511, 24.693], [0.151, -0.233, 24.978], [8.066, 1.515, 26.082], [2.216, 8.575, 12.252], [8.066, 5.016, 26.085], [2.814, 5.011, 26.088], [0.15, 6.766, 24.979], [3.959, 6.763, 26.51], [4.64, 0.008, 20.844], [3.963, 3.261, 26.512], [0.636, 1.509, 20.899], [5.4, 6.763, 24.982], [0.277, 6.913, 22.779], [4.288, 5.013, 24.699], [0.509, 8.958, 18.489], [1.517, 6.763, 26.455], [0.154, 3.266, 24.983], [0.345, 3.215, 22.869], [1.877, 8.441, 22.389], [9.21, -0.237, 26.504], [9.537, 8.517, 24.687], [2.836, 3.418, 22.693], [3.958, -0.242, 26.506], [1.568, 1.523, 24.499], [7.29, 6.363, 20.567], [3.661, 4.862, 17.953], [3.551, 1.668, 20.966], [6.736, 8.362, 22.381], [5.404, 3.265, 24.986], [0.559, -0.318, 22.889], [2.082, 1.613, 22.357], [3.131, -0.515, 22.167], [4.29, 1.516, 24.699], [1.564, 8.514, 24.496], [9.213, 3.264, 26.506], [5.399, -0.237, 24.98], [4.209, 4.591, 13.298], [3.312, 6.674, 16.995], [1.521, 3.266, 26.461], [2.756, 6.713, 22.209], [9.538, 5.016, 24.696], [1.134, 2.157, 15.636], [4.582, 7.442, 18.212], [5.169, 5.869, 11.939], [3.455, 7.894, 15.262], [2.209, 8.287, 17.638], [4.199, -0.224, 18.87], [0.86, 8.845, 20.551], [1.435, 5.78, 16.393], [6.978, 5.751, 17.751], [5.36, 0.421, 11.789], [9.426, 6.422, 15.504], [3.856, 3.85, 19.639], [7.589, 0.685, 17.658], [9.368, 6.753, 21.37], [2.775, 3.016, 15.814], [6.277, 1.211, 20.55], [5.39, 7.866, 14.812], [8.16, 6.43, 22.785], [7.314, 2.29, 18.638], [9.997, 3.043, 13.656], [6.279, 4.546, 16.536], [10.274, 1.274, 14.254], [10.249, 4.989, 21.091], [7.339, 8.609, 18.053], [4.863, 2.277, 12.042], [10.249, 7.01, 18.247], [9.662, 9.462, 16.989], [2.259, 4.537, 20.295], [9.015, 2.498, 19.304], [6.5, 3.691, 9.942], [10.209, 5.599, 17.065], [9.252, -0.558, 19.351], [7.219, 7.169, 14.129], [3.447, 2.24, 14.201], [3.176, -0.251, 17.347], [1.323, 7.795, 13.732]]}, "run_times": ["melt and quench of 2 cells with the learned potential PET-MAD, 64 runs (180 atoms): 2,871 to 10,060 s each on 4 vCPUs (AMD EPYC, Intel Xeon).", "r²SCAN relaxation, 128 runs (180 atoms): 181 to 1,734 s each on 16 vCPUs (AMD EPYC, Intel Xeon).", "HSE06 single point, 4 runs (180 atoms): 1,315 to 2,470 s each on 16 vCPUs (Intel Xeon)."]}